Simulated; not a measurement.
{"film": "amorphous InGaZnO₄ of low density (5.24 g/cm³)", "defect": "one added H", "method": "Plane-wave PAW DFT in VASP 6.6.1, with the potentials In_d, Ga_d_GW, Zn, O and H, at 450 eV, in a periodic amorphous cell of about 72 metal atoms, made self-consistent at the one k-point (¼, ¼, ¼). Each run begins with a rough one in PBEsol, which in a charged cell gives a BRMIX warning, as it starts from neutral atoms. Every run is a single point at a structure that r²SCAN relaxed in our DFT code, in a cell that a learned potential had quenched. A defect's structure is a minimum from a search about one site. It needn't be the lowest there, nor its charge the stable one. The cell has one defect for about 100 O, and a uniform background cancels any charge. Its O are matched to the perfect film's by the least movement, which also names any vacant site, and a distance from the defect is from the nearest of that site and its H. r²SCAN and LAK are meta-GGAs, and HSE06 is a screened hybrid. A shift is a core electron's binding energy, as XPS sees it, less its element's mean in the perfect cell. An initial-state shift has no hole, and is that of the depth of r²SCAN's 1s level, for the metals too. A shift with the hole comes from the cost in total energy of taking an electron from one atom's O 1s, In 3d, Ga 2p or Zn 2p shell and out of the cell, while the valence electrons relax, without spin, and the atoms and the other core electrons are held. That cost less the 1s level's depth is set against its mean over eight O, or two atoms of that metal, drawn at random from the perfect cell, and the difference is added to the initial-state shift. A defect's cell is aligned with the perfect one on the levels of the half of the atoms that lie furthest from the defect. The atoms described are any hydroxyl's O, the nearest metal to any H on metal and, where electrons are trapped, the nearby metal or pair of metals whose spheres gain most s electrons in r²SCAN. Beside an H, those must also match the metals that hold the electrons in our DFT code. If that leaves no O or no metal, the most changed one is added, which is that within 4 Å whose 1s level the defect moves most, up or down. In, Ga and Zn count as bonded to O within 2.65, 2.35 and 2.5 Å, and to H within 2.45, 2.2 and 2.25, and H to O within 1.3.", "film's_making": "The film is modelled by 8 cubic, periodic and stoichiometric cells of 168 atoms, with no surface and no hydrogen of their own. A learned potential cooled each from a melt, at 10 K/ps from 1,900 to 700 K, in a swollen box that it then released, which left it less dense, with wider voids. r²SCAN relaxed the cells to zero pressure, though a cube keeps a shear stress of about 1 GPa, and aged them: it put a vacancy (neutral, and +2) or a proton at each O, or a hydride beside each metal atom, relaxed, undid that and relaxed again, and kept any form that was over 0.04 eV lower with no O–O or metal–metal bond. A wider search can still find lower ones. A sputtered or ALD film isn't made so, and its structure may differ.", "known_errors": "An initial-state shift can have the wrong sign beside a defect: in our first 450 or so defects, r²SCAN's hole added 0.4 to 1.0 eV at a hydroxyl, and took 0.3 to 1.0 eV from a metal with trapped electrons, 0.2 ± 0.1 from a hydride's metal and 0.1 ± 0.2 from an O beside a vacancy. Beside a charged defect that was alone, with no free carriers, the shifts would be roughly 0.2 eV higher for each positive charge and lower for each negative one, which can be 100% of them, and that isn't added. The few drawn atoms leave the zero of the shifts with a hole unsure by about 0.04 eV, or 8% of a shift of 0.5 eV. In five defects' cells, a cutoff of 600 eV or four k-points moved r²SCAN's shifts by at most 0.01 eV, or 2% of their mean size. Between gases, such shifts were within about 5% of those of PySCF with all electrons, though each metal had only two or three gases. No larger cell was tried, and no second code has repeated a film.", "lab_check": "Against hydroxyls' measured O 1s shifts in eight crystalline hydroxides and oxyhydroxides, r²SCAN's were 14% (0.16 eV) off on average, mostly too small, which passes our bar of 25%. LAK's and HSE06's were 12% off. In amorphous InGaZnO₄, ZnGa₂O₄ and ZnAl₂O₄, seven separations of O 1s from a metal's line, less the same in that metal's own oxide, were 92% (0.23 eV) off in r²SCAN, which misses that bar, though the sources themselves scatter by 0.1 to 0.3 eV. The shifts of metal–metal bonds in GaSe and InSe had the right sign and were 33% too small, but are too few for a test. No shift at a vacancy or a hydride was checked.", "series": "XPS shifts: added H atoms in amorphous InGaZnO₄ of low density (5.24 g/cm³)", "cell": {"name": "cell 4, site 124", "atoms_with_no_defect": "In24 Ga24 Zn24 O96", "side_Å": 13.5, "film's_density_g/cm³": 5.24}, "charge": "−1", "hydrogen_is": "a hydroxyl", "atoms_within_4_Å_of_the_defect_or_described_below,_by_their_numbers_in_this_cell,_xyz_in_Å": "H 168: 0.00 0.00 0.00; O 131: -0.09 0.82 -0.50; Zn 60: 0.41 0.98 -2.48; In 10: 0.87 2.60 0.28; Ga 24: -2.01 -1.98 -0.36; In 13: -2.53 0.35 -1.49; O 162: 1.14 1.64 2.21; Zn 51: 1.51 -0.33 2.68; Zn 52: 1.13 -3.04 0.26; O 124: 1.08 -2.24 2.11; O 137: 2.37 -2.07 -0.91; O 158: -2.34 -1.91 1.47; O 163: -0.66 -3.24 -0.61; O 104: 1.41 2.51 -1.85; O 114: -1.32 0.76 -3.38; O 77: -0.22 -0.29 3.72; O 97: 3.36 0.05 1.84; In 0: -0.97 -2.27 3.01; In 2: 3.89 -0.87 0.04; O 136: -2.46 2.51 -1.91", "about_this_form": ["Its H is bonded as at charge +1, and metals nearby trap the two further electrons. Except in Ga-rich films with no In, such forms nearly always lie over their site's form at +1 in HSE06, even with the Fermi level at the conduction edge.", "The film doesn't go back once this defect is undone, so its changes include a lasting rearrangement."], "atoms": [{"line": "O 1s of atom 131", "is": "a hydroxyl's O", "neighbours_(and_how_many_O_each_metal_has)": "Zn at 2.05 Å (4 O), In at 2.16 Å (5 O); H at 0.962 Å", "from_the_defect_Å": 0.96, "in_the_perfect_film": "Ga at 1.85 Å (4 O), Zn at 2.07 Å (4 O), In at 2.08 Å (5 O)", "moved_from_there_Å": 1.66, "initial-state_shift_in_r²SCAN_eV": 0.64, "of_which_the_change_from_the_perfect_film_eV": 0.61, "shift_with_the_hole_eV": {"r²SCAN": 1.2, "LAK": 1.34, "HSE06": 1.22}}, {"line": "Ga 2p of atom 24", "is": "a metal with a share of the trapped electrons", "neighbours": "O at 1.86, 1.87 and 1.91 Å; nearest metal In at 2.64 Å", "from_the_defect_Å": 2.85, "in_the_perfect_film": "O at 1.82, 1.84, 1.85 and 1.89 Å; nearest metal Zn at 3.12 Å", "moved_from_there_Å": 0.3, "s_electrons_gained_in_r²SCAN": 0.09, "initial-state_shift_in_r²SCAN_eV": -0.03, "of_which_the_change_from_the_perfect_film_eV": 0.0, "shift_with_the_hole_eV": {"r²SCAN": -0.58, "LAK": -0.61, "HSE06": -0.61}}, {"line": "In 3d of atom 13", "is": "a metal with a share of the trapped electrons", "neighbours": "O at 2.16, 2.18, 2.20 and 2.29 Å; nearest metal Ga at 2.64 Å", "from_the_defect_Å": 2.96, "in_the_perfect_film": "O at 2.06, 2.07, 2.08, 2.13 and 2.20 Å; nearest metal Zn at 2.87 Å", "moved_from_there_Å": 0.45, "s_electrons_gained_in_r²SCAN": 0.09, "initial-state_shift_in_r²SCAN_eV": -0.19, "of_which_the_change_from_the_perfect_film_eV": 0.15, "shift_with_the_hole_eV": {"r²SCAN": -0.62, "LAK": -0.61, "HSE06": -0.69}}], "other_atoms_within_4_Å": {"columns": "the atom (and its neighbours), its distance from the defect in Å, its initial-state shift in r²SCAN, and the change in that from the perfect film, in eV", "rows": ["Zn 60 (4 O) 2.70 0.14 0.07", "In 10 (5 O, was 4 O) 2.75 0.02 -0.43", "O 162 (In2Zn2) 2.98 0.24 -0.25", "Zn 51 (5 O) 3.09 0.01 -0.04", "Zn 52 (4 O) 3.25 -0.34 0.01", "O 124 (In2Zn2) 3.26 0.33 0.01", "O 137 (InZn3) 3.28 0.00 0.04", "O 158 (InGaZn) 3.36 -0.07 -0.17", "O 163 (GaZn3) 3.37 -0.06 -0.07", "O 104 (In2Zn2) 3.43 -0.04 -0.41", "O 114 (In2Zn2) 3.71 -0.50 0.11", "O 77 (In3Zn) 3.74 -0.06 -0.05", "O 97 (In2Zn2) 3.83 0.24 -0.09", "In 0 (6 O) 3.89 0.10 -0.02", "In 2 (5 O) 3.99 -0.13 0.02", "O 136 (InGaZn2) 3.99 -0.22 -0.11"]}, "initial-state_shifts_in_r²SCAN_of_the_cell's_95_O_other_than_a_hydroxyl's": {"mean_change_from_the_perfect_film_of_the_10_within_4_Å_eV": -0.1, "greatest_eV": {"here": 0.76, "at_the_same_sites_in_the_perfect_film": 0.77}, "number_over_+0.8_eV": {"here": 0, "at_the_same_sites_in_the_perfect_film": 0}}, "rough_addition_to_the_shifts_beside_the_defect_if_it_were_alone,_with_no_background_or_free_carriers,_as_a_point_charge_in_the_film's_calculated_static_permittivity_eV": -0.26, "mean_seconds_for_one_hole_on_16_vCPUs,_with_the_last_two_starting_from_r²SCAN's_orbitals": {"the start in PBEsol": 247, "r²SCAN": 452, "LAK": 522, "HSE06": 2634}, "run_times": ["r²SCAN ground state, with core levels and field gradients, in VASP, 2 runs (168 to 169 atoms): 451 to 655 s each on 16 vCPUs (AMD EPYC).", "single points with a core hole in r²SCAN, then LAK, then HSE06, in VASP, 3 runs (169 atoms): 3,088 to 4,690 s each on 16 vCPUs (AMD EPYC, Intel Xeon).", "LAK ground state, with core levels and field gradients, in VASP (169 atoms): 1,046 s on 16 vCPUs (AMD EPYC).", "HSE06 ground state, with core levels and field gradients, in VASP (169 atoms): 3,358 s on 16 vCPUs (Intel Xeon)."]}